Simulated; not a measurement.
{"formula": "Na3In3GeO8", "space_group": "R-3m", "property": "orbital make-up of the electronic states", "method": {"name": "r²SCAN, with Löwdin's projections of the states", "program": "our DFT code", "known_error": "In our tests on 61 crystals, our DFT code and VASP agreed within 0.05 eV on a centre and 1 point on a share nine times in ten, but another choice of orbitals often changes a share by 10 to 60% of itself, and typically moves a centre by 0.1 eV, or by 0.3 for an early metal's d and 0.7 for a metal's p."}, "notes": ["Our DFT code projects the states on free atoms' orbitals, made orthogonal by Löwdin's method, and our own script averages over energy, so counts and shares are approximate.", "A shell's centre is the mean energy of the middle 80% of its filled states, over all its element's atoms, and its marks are the means around their 10% and 90% points. Its count includes its share of the bonds, so a formally empty shell has one too.", "What a shell has below the lowest energy that is counted, as in the 2s bands of N, O and F, is left out, so its count can be short.", "Energies are from the valence-band top, and states are counted down to −12 eV, or −17 for In 5s and Ge 4s. A shell may have gaps between its marks, so its centre is a mean and needn't be a level. Weight in a distant band can pull a mark far out, and the centre too.", "The shares of the highest filled and the lowest empty state are means over any states that are degenerate with them. Those within 0.3 eV can differ, since a flatter band nearby can outweigh that state.", "These states are calculated without spin–orbit coupling, which would split In 5p.", "The remaining notes are on the crystal's structure and ground state.", "The gap in r²SCAN is typically 20 to 30% too narrow, by our tests."], "caution": "Some of these results are doubtful; see the notes after them.", "structure": {"cell": {"a": 6.32, "c": 16.417}, "sites": [["Na", "9d", 0.5, 0, 0.5], ["In", "9e", 0.5, 0, 0], ["Ge", "3a", 0, 0, 0], ["O", "6c", 0, 0, 0.2629], ["O", "18h", 0.1483, 0.8517, 0.0651]], "relaxed_in": "r²SCAN", "starting_structure": "a calculated one from the Alexandria database"}, "values": {"filled_shells": {"In 5s": {"electrons_per_atom": 0.6, "centre_eV": -4.39, "lower_mark_eV": -5.3, "upper_mark_eV": -3.5}, "In 5p": {"electrons_per_atom": 0.7, "centre_eV": -2.75, "lower_mark_eV": -4.2, "upper_mark_eV": -1.2}, "Ge 4s": {"electrons_per_atom": 0.7, "centre_eV": -6.58, "lower_mark_eV": -6.7, "upper_mark_eV": -6.2}, "Ge 4p": {"electrons_per_atom": 1.0, "centre_eV": -3.53, "lower_mark_eV": -4.2, "upper_mark_eV": -2.4}, "O 2p": {"electrons_per_atom": 5.0, "centre_eV": -1.81, "lower_mark_eV": -4.3, "upper_mark_eV": -0.3}}, "shares_within_0.3_eV_of_the_valence_band_top_percent": {"O 2p": 96, "the rest": 4}, "shares_within_0.3_eV_of_the_conduction_band_bottom_percent": {"In 5s": 21, "O 2p": 13, "Ge 4s": 4, "In 5p": 1, "the rest": 61}, "shares_of_the_highest_filled_state_percent": {"O 2p": 96, "the rest": 4}, "shares_of_the_lowest_empty_state_percent": {"In 5s": 21, "O 2p": 9, "Ge 4s": 4, "the rest": 66}}, "ground_state": {"method": "r²SCAN", "program": "our DFT code", "energy_above_hull_meV_per_atom": 34, "magnetic_order": "none"}, "notes_on_the_results": {"notes": ["The rest of the states lies in shells that aren't named, such as most elements' outer s, or in no orbital, as between the atoms. At the conduction-band bottom it is so large that the named shells are a poor description. Most metals' empty p shells aren't projected on, so their neighbours' counts and shares take in part of that weight."]}, "run_times": {"this_property": ["Our DFT code, r²SCAN single point with density of states (15 atoms, 5×5×5 k-mesh, 11×11×11 k-mesh for the density of states): 13 s on 16 vCPUs (Intel Xeon)."]}}